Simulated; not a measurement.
{"formula": "Ge2SeS", "space_group": "Pmc2_1", "property": "point defect", "of": {"defect": "Se on Ge's site", "site": ["Ge", "2b", 0.5, 0.3558, 0.2485]}, "method": {"name": "r²SCAN+rVV10 supercell at one k-point, searched from several starting structures in PBEsol, corrected for its size, and set against HSE06's band edges", "program": "VASP 6.6.1, with our DFT code for the band edges and the permittivity, and pydefect 0.10.1 for the correction", "known_error": "This sort of defect wasn't checked systematically, but donors' levels deeper than 0.1 eV were 0.4 eV from measured ones on average, and anion vacancies' 0.6 eV; formation energies were 0.5 eV off for Schottky and Frenkel pairs, nearly all in halides, and a like calculation of neutral oxygen vacancies was 0.8 eV off."}, "notes": ["Charges from +2 to −4 were calculated, in a supercell of 48 atoms whose images lie 9.7 Å apart. There, at one mean-value k-point, away from Γ, VASP relaxed 25 defect structures with PBEsol, and then, with r²SCAN+rVV10, the best at each charge that the defect held. A relaxation stops, often at its first step in the second functional, once it is predicted to gain under 4 meV more in the first or 8 meV in the second, and that gain is counted. One that runs out of steps may have up to 50 meV left. The size correction (after Kumagai and Oba) uses a static permittivity of 17 to 22 by axis. Of two sites it is on the one that is lowest at a charge of +2, by 0.04 eV in PBEsol. Its other charges were started only there, and on another site its levels may differ.", "Only the nearest neighbours are listed, so longer bonds may be left out.", "The remaining notes are on the crystal's structure and ground state.", "The gap in r²SCAN+rVV10 is typically 20 to 30% too narrow, by our tests."], "caution": "Some of these results are doubtful; see the notes after them.", "structure": {"cell": {"a": 3.703, "b": 4.499, "c": 10.748}, "sites": [["Ge", "2a", 0, 0.1086, 0], ["Ge", "2b", 0.5, 0.3558, 0.2485], ["Se", "2a", 0, 0.2617, 0.7685], ["S", "2b", 0.5, 0.2392, 0.4682]], "relaxed_in": "r²SCAN+rVV10", "starting_structure": "a calculated one from the Materials Project"}, "values": {"stable_charges": null, "transition_levels": null, "formation_energy_with_fermi_level_at_valence_band_top_eV": null, "formation_energy_with_fermi_level_in_mid_gap_eV": null}, "ground_state": {"method": "r²SCAN+rVV10", "program": "our DFT code", "energy_above_hull_meV_per_atom": 31, "magnetic_order": "none"}, "notes_on_the_results": {"notes": ["The band edges are HSE06's, by our DFT code, 1.6 eV apart. Aligned by the mean electrostatic potential, HSE06's valence-band top lies 0.11 eV below r²SCAN+rVV10's, and its conduction-band bottom 0.21 eV above r²SCAN+rVV10's, whose gap is 1.24 eV with the supercell's settings. Unless it is said below, a deep level stays put while those edges move, so its depth changes by that edge's shift.", "The defect's levels aren't settled, since at a charge of −3 and −4 the whole cell rearranged. Started from the same rearrangement, the perfect supercell gains nothing that matters in PBEsol, so the rearrangement is the defect's own, and reaches too far for this cell.", "The study goes on without counting those runs of the defect, so none of the numbers below is settled. That leaves no calculated state at a charge of −3 and −4, though one there may be stable. It may lie far lower, so any formation energy below may be far too high, and any charge beyond those that were calculated is a guess. As the Fermi level rises through the gap, the defect's charge goes from 0 to −2. (0/−2) lies 0.75 eV above the valence-band top and 0.81 eV below the conduction-band bottom. It takes more than one electron at once (negative U), and there the charge −1 lies 0.12 eV higher.", "At a charge of 0, it has 1 S at 2.26 Å and 1 Se at 2.40 Å, where Ge had 1 S at 2.42 Å and 2 Se at 2.54 Å (of which 1 Se is now 3.30 Å away), and lies 0.7 Å off the site. At a charge of −2, it has 1 S at 2.26 Å and 1 Ge at 2.47 Å, where Ge had 1 S at 2.42 Å and 2 Se at 2.54 Å (of which 2 Se are now 3.06 to 3.22 Å away), and lies 0.4 Å off the site, and one Ge atom has moved 1.0 Å towards the defect's site.", "Formation energy, not settled: 1.92 eV with the Fermi level in mid-gap (1.98 eV at the valence-band top and 0.37 eV at the conduction-band bottom), under the conditions of growth that favour the defect most, with chemical potentials, counted from the elements at 0 K, of −0.48 eV for Se and 0.00 eV for Ge, in equilibrium with solid GeS₂ from the Materials Project and solid GeSe from Alexandria. These energies put the crystal 31 meV per atom above its competing phases of other formulas, so it is taken as level with them, which narrows the chemical potentials' range or fixes them.", "At a charge of −1 the defect can capture a hole from the valence-band top, which frees 0.86 eV. Its luminescence isn't settled, since its levels aren't, so these numbers are only for information. The atoms then move, by 5.3 amu^½ Å in mass-weighted distance, and give 0.57 eV to phonons, so the emission peaks at 0.30 eV. Of that relaxation, 0.06 eV is the correction for the cell's size, mostly for the ions' polarisation beyond it. The motion and its forces are only those within the cell. By the forces that set off that motion, the phonons' mean energy is 13 meV, and so the Huang–Rhys factor is 44. That makes the band 0.20 eV wide at half its height in the cold, and 0.41 eV at 300 K. The two states' parabolas cross 0.04 eV up, which is the classical barrier to capture without light. Any error in HSE06's gap passes into these energies. This capture is at the level (0/−1), 0.86 eV above the valence-band top and 0.69 eV below the conduction-band bottom. That isn't among the levels above, since the state at a charge of −1 misses being stable by 0.12 eV where it comes nearest. In that state, with one unpaired electron and 69% of the atoms' spin on two Se, it has 1 S at 2.23 Å, where Ge had 1 S at 2.42 Å and 2 Se at 2.54 Å (of which 2 Se are now 2.89 to 3.28 Å away), and lies 0.6 Å off the site.", "At a charge of −3 and −4 at least one starting structure didn't settle, or rearranged the whole cell, and is left out.", "These further numbers aren't settled. States at a charge of −3 and −4 aren't counted, since the whole cell rearranged. If they are counted, then by r²SCAN+rVV10's own states, at +2, +1, 0, −1, −2, −3 and −4, (−2/−4) lies 0.57 eV below the conduction-band bottom, and the uncounted state at a charge of −3 misses being stable by 0.17 eV."]}, "run_times": {"this_property": ["Our DFT code, r²SCAN single point, 2 runs (8 atoms): 10 s (60 k-points) and 10 s (210 k-points) on 4 vCPUs (Intel Xeon 6975P-C).", "Our DFT code, r²SCAN single point with band energies, 5 runs (8 atoms): from 6 s (60 k-points, bands at 10 k-points) to 17 s (60 k-points, bands at 84 k-points) on 4 vCPUs, summing to 50 s.", "Our DFT code, HSE06 single point with band energies (8 atoms, 96 k-points, bands at 4 k-points): 69 s on 16 vCPUs (AMD EPYC).", "Our DFT code, r²SCAN DFPT Γ-point phonons, permittivity and Born charges with their ground state (8 atoms, 120 k-points, 360-point k-mesh for the density and further k-points of its own for the field's response): 1.8 min on 16 vCPUs (AMD EPYC).", "pydefect, finite-size charge corrections, 33 runs: 2 to 4 s each on 4 vCPUs, summing to 87 s.", "Its runs, timed or not, include those on the perfect crystal, and any on an element, but not those behind its hull of competing phases."]}}